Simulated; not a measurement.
{"film": "amorphous In–Zn oxide (In:Zn = 2:1)", "defect": "an oxygen vacancy", "method": "Plane-wave PAW DFT in VASP 6.6.1, with the potentials In_d, Ga_d_GW, Zn, O and H, at 450 eV, in a periodic amorphous cell of about 72 metal atoms, made self-consistent at the one k-point (¼, ¼, ¼). Each run begins with a rough one in PBEsol, which in a charged cell gives a BRMIX warning, as it starts from neutral atoms. Every run is a single point at a structure that r²SCAN relaxed in our DFT code, in a cell that a learned potential had quenched. A defect's structure is a minimum from a search about one site. It needn't be the lowest there, nor its charge the stable one. The cell has one defect for about 100 O, and a uniform background cancels any charge. Its O are matched to the perfect film's by the least movement, which also names any vacant site, and a distance from the defect is from the nearest of that site and its H. r²SCAN and LAK are meta-GGAs, and HSE06 is a screened hybrid. A shift is a core electron's binding energy, as XPS sees it, less its element's mean in the perfect cell. An initial-state shift has no hole, and is that of the depth of r²SCAN's 1s level, for the metals too. A shift with the hole comes from the cost in total energy of taking an electron from one atom's O 1s, In 3d, Ga 2p or Zn 2p shell and out of the cell, while the valence electrons relax, without spin, and the atoms and the other core electrons are held. That cost less the 1s level's depth is set against its mean over eight O, or two atoms of that metal, drawn at random from the perfect cell, and the difference is added to the initial-state shift. A defect's cell is aligned with the perfect one on the levels of the half of the atoms that lie furthest from the defect. The atoms described are any hydroxyl's O, the nearest metal to any H on metal and, where electrons are trapped, the nearby metal or pair of metals whose spheres gain most s electrons in r²SCAN. Beside an H, those must also match the metals that hold the electrons in our DFT code. If that leaves no O or no metal, the most changed one is added, which is that within 4 Å whose 1s level the defect moves most, up or down. In, Ga and Zn count as bonded to O within 2.65, 2.35 and 2.5 Å, and to H within 2.45, 2.2 and 2.25, and H to O within 1.3.", "film's_making": "The film is modelled by 8 cubic, periodic and stoichiometric cells of 168 atoms, with no surface and no hydrogen of their own. A learned potential cooled each from a melt, at 30 K/ps from 1,900 to 700 K, at no pressure. Most compositions were cooled more slowly, but those like this one then tend to crystallise. r²SCAN relaxed the cells to zero pressure, though a cube keeps a shear stress of about 1 GPa, and aged them: it put a vacancy (neutral, and +2) or a proton at each O, or a hydride beside each metal atom, relaxed, undid that and relaxed again, and kept any form that was over 0.04 eV lower with no O–O or metal–metal bond. A wider search can still find lower ones. A sputtered or ALD film isn't made so, and its structure may differ.", "known_errors": "An initial-state shift can have the wrong sign beside a defect: in our first 450 or so defects, r²SCAN's hole added 0.4 to 1.0 eV at a hydroxyl, and took 0.3 to 1.0 eV from a metal with trapped electrons, 0.2 ± 0.1 from a hydride's metal and 0.1 ± 0.2 from an O beside a vacancy. Beside a charged defect that was alone, with no free carriers, the shifts would be roughly 0.2 eV higher for each positive charge and lower for each negative one, which can be 100% of them, and that isn't added. The few drawn atoms leave the zero of the shifts with a hole unsure by about 0.04 eV, or 8% of a shift of 0.5 eV. In five defects' cells, a cutoff of 600 eV or four k-points moved r²SCAN's shifts by at most 0.01 eV, or 2% of their mean size. Between gases, such shifts were within about 5% of those of PySCF with all electrons, though each metal had only two or three gases. No larger cell was tried, and no second code has repeated a film.", "lab_check": "Against hydroxyls' measured O 1s shifts in eight crystalline hydroxides and oxyhydroxides, r²SCAN's were 14% (0.16 eV) off on average, mostly too small, which passes our bar of 25%. LAK's and HSE06's were 12% off. In amorphous InGaZnO₄, ZnGa₂O₄ and ZnAl₂O₄, seven separations of O 1s from a metal's line, less the same in that metal's own oxide, were 92% (0.23 eV) off in r²SCAN, which misses that bar, though the sources themselves scatter by 0.1 to 0.3 eV. The shifts of metal–metal bonds in GaSe and InSe had the right sign and were 33% too small, but are too few for a test. No shift at a vacancy or a hydride was checked.", "series": "XPS shifts: oxygen vacancies in amorphous In–Zn oxide (In:Zn = 2:1)", "cell": {"name": "cell 6, site 154", "atoms_with_no_defect": "In48 Zn24 O96", "side_Å": 13.01, "film's_density_g/cm³": 6.48}, "charge": "+2", "metals_about_the_vacant_site_in_the_perfect_film": "In3", "atoms_within_4_Å_of_the_defect_or_described_below,_by_their_numbers_in_this_cell,_xyz_in_Å": "the vacant site: 0.00 0.00 0.00; In 2: 0.65 -0.62 -1.82; O 81: -1.08 -1.53 -1.42; In 32: -1.40 1.97 -0.55; O 164: 2.11 0.90 -1.40; O 90: -2.61 0.53 0.65; O 159: -0.57 2.37 1.38; O 92: -0.96 -2.59 1.53; O 74: 2.87 -1.13 1.37; In 33: -2.66 -1.50 1.53; O 151: -2.12 1.17 -2.45; In 46: -0.82 -3.37 -0.39; O 122: 0.34 0.44 -3.52; O 146: -0.13 3.18 -1.62; O 108: 2.17 -2.01 -2.03; O 73: 0.17 -0.89 3.51; In 24: -3.05 -0.68 -1.89; In 28: -2.19 1.64 2.62; In 6: 2.18 -0.46 3.20; Zn 61: 3.43 -0.47 -1.92; In 7: 2.90 -2.75 0.06", "atoms": [{"line": "O 1s of atom 164", "is": "the most changed O within 4 Å", "neighbours_(and_how_many_O_each_metal_has)": "Zn at 1.97 Å (4 O), In at 2.15 Å (4 O), In at 2.22 Å (6 O), In at 2.34 Å (6 O)", "from_the_defect_Å": 2.69, "in_the_perfect_film": "Zn at 1.91 Å (4 O), In at 2.09 Å (6 O), In at 2.18 Å (6 O), In at 2.64 Å (5 O)", "moved_from_there_Å": 0.29, "initial-state_shift_in_r²SCAN_eV": 0.45, "of_which_the_change_from_the_perfect_film_eV": 0.65, "shift_with_the_hole_eV": {"r²SCAN": 0.33, "LAK": 0.36, "HSE06": 0.35}}, {"line": "In 3d of atom 32", "is": "the most changed metal within 4 Å", "neighbours": "O at 2.06, 2.07, 2.14, 2.19 and 2.23 Å; nearest metal Zn at 3.04 Å", "from_the_defect_Å": 2.48, "in_the_perfect_film": "O at 2.10, 2.15, 2.16, 2.17, 2.24 and 2.28 Å; nearest metal Zn at 3.03 Å", "moved_from_there_Å": 0.33, "initial-state_shift_in_r²SCAN_eV": 0.19, "of_which_the_change_from_the_perfect_film_eV": 0.5, "shift_with_the_hole_eV": {"r²SCAN": 0.11, "LAK": 0.11, "HSE06": 0.14}}], "other_atoms_within_4_Å": {"columns": "the atom (and its neighbours), its distance from the defect in Å, its initial-state shift in r²SCAN, and the change in that from the perfect film, in eV", "rows": ["In 2 (4 O, was 5 O) 2.03 0.55 0.40", "O 81 (In3, was In4) 2.35 0.35 0.05", "O 90 (In4) 2.74 0.35 0.20", "O 159 (In3Zn) 2.80 0.01 0.12", "O 92 (In3) 3.15 -0.49 -0.25", "O 74 (In3) 3.38 -0.51 -0.20", "In 33 (5 O) 3.42 -0.19 -0.08", "O 151 (In2Zn2) 3.44 0.45 0.09", "In 46 (5 O) 3.49 -0.48 -0.22", "O 122 (In3Zn) 3.57 0.10 0.03", "O 146 (In3Zn) 3.57 -0.02 0.24", "O 108 (In3Zn) 3.59 0.40 0.01", "O 73 (In3) 3.63 -0.71 -0.15", "In 24 (5 O) 3.66 0.15 -0.02", "In 28 (6 O) 3.79 0.16 0.01", "In 6 (6 O, was 4 O) 3.90 -0.20 -0.35", "Zn 61 (4 O) 3.96 0.20 0.21", "In 7 (6 O) 4.00 -0.19 -0.03"]}, "initial-state_shifts_in_r²SCAN_of_the_cell's_95_O": {"mean_change_from_the_perfect_film_of_the_11_within_4_Å_eV": 0.07, "greatest_eV": {"here": 0.82, "at_the_same_sites_in_the_perfect_film": 0.66}, "number_over_+0.8_eV": {"here": 1, "at_the_same_sites_in_the_perfect_film": 0}}, "rough_addition_to_the_shifts_beside_the_defect_if_it_were_alone,_with_no_background_or_free_carriers,_as_a_point_charge_in_the_film's_calculated_static_permittivity_eV": 0.36, "mean_seconds_for_one_hole_on_16_vCPUs,_with_the_last_two_starting_from_r²SCAN's_orbitals": {"the start in PBEsol": 239, "r²SCAN": 538, "LAK": 550, "HSE06": 2324}, "run_times": ["r²SCAN ground state, with core levels and field gradients, in VASP, 2 runs (167 to 168 atoms): 589 to 598 s each on 16 vCPUs (AMD EPYC, Intel Xeon).", "single points with a core hole in r²SCAN, then LAK, then HSE06, in VASP, 2 runs (167 atoms): 3,144 to 4,163 s each on 16 vCPUs (AMD EPYC).", "LAK ground state, with core levels and field gradients, in VASP (167 atoms): 747 s on 16 vCPUs (Intel Xeon).", "HSE06 ground state, with core levels and field gradients, in VASP (167 atoms): 2,743 s on 16 vCPUs (AMD EPYC)."]}